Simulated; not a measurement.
{"property": "core-level binding energies and their shifts (XPS)", "surface": "bare C54-TiSi₂(001)", "species": "O2 (oxygen), adsorbed whole. 1 of its O is bonded to 1 Ti of the surface; 1 of its O is bonded to 1 Si of the surface.", "structure_from": "r²SCAN+rVV10 in our DFT code relaxed it, after a search with a learned potential. It's the lowest structure found in which the adsorbate stays whole, but the search also met a lower product of a reaction. In that functional it lies at -3.55 eV from the clean slab and the free adsorbate.", "series": ["Core levels after adsorption of light diatomic gases on bare C54-TiSi₂(001), changing the molecule", "Core levels after adsorption of oxidants on bare C54-TiSi₂(001), changing the oxidant", "Core levels after adsorption of O2 on bare silicides and aluminides, changing the compound"], "slab": "The slab was cut from the bulk crystal, with 4 atomic layers. The lowest 2 are held at the bulk's places. Here its cell has 32 Ti, 64 Si and 2 O in all, on 1.57 nm², which makes 0.64 of the added species per nm². This four-layer slab takes a slight (2×1) distortion, which is calculated and not a measured one. The clean face is metastable, as a rearranged form of a slab of 96 atoms lies about 1.1 eV lower in r²SCAN+rVV10.", "definition": "A binding energy is the energy that takes one electron out of that atom's core shell, with the other electrons relaxed and the nuclei held, as in the main line of an X-ray photoelectron spectrum (XPS). It counts from the Fermi level. For a shift from a gas, the clean face's work function is added. A shift is this line less the other, so that a positive one is a higher binding energy. Its initial-state part is the change in the depth of the shell's Kohn–Sham level without a hole, and its final-state part is the rest, which is negative where the hole is better screened. Satellites, multiplets and vibrations are left out.", "method": "Plane-wave PAW DFT in VASP 6.6.1, in r²SCAN, RPBE and PBEsol, all on that one structure, with a cutoff of 450 eV, real-space projectors, Gaussian smearing of 0.15 eV, a Γ-centred 3×3 mesh, and the Coulomb kernel cut off across the vacuum. The PAW files are Ti_sv, Si_GW and O. Each energy is the difference of two self-consistent total energies, with and without the hole (ΔSCF). The hole is spherical and has no spin, and the rest of the core is frozen. The runs have no spin. The electron goes to the Fermi level. Our own classical correction, for a charge and its mirror image with the calculated dipole, takes out the repulsion of the hole's periodic images. Charges are Bader's, from critic2, and count the hole's own. They're only a rough guide to a shift, since a hole makes its atom's basin swell, and the border between two atoms of one element moves easily. So a species' gain of Bader electrons overstates what the hole draws from the slab, most of all where its atom is bonded to the surface. A bond here is a distance within about 0.4 Å of the sum of two covalent radii.", "scale": "The calculation gives only differences, so each functional is made to match one measured line of each element, which no shift depends on: O 1s at 539.9 eV in H2O gas (as given by Ozaki et al., 2016); Ti 2p3/2 at 453.8 eV from the Fermi level in titanium (as given by the X-Ray Data Booklet); Si 2p3/2 at 107.1 eV in SiH4 gas (our estimate from the 107.3 eV that Ozaki et al., 2016 give for Si 2p, which we take for the doublet's centre).", "known_errors": "Our lab check was on faces of metals, clean and with atoms or small molecules. r²SCAN missed 19 measured shifts of the substrate's own top atoms by 0.07 eV on average, or 20% of their mean size (RPBE by 0.06 eV and PBEsol by 0.06 eV), and by 0.1 at most, and had the right sign in 15 of the 15 of 0.2 eV or more. It missed 34 binding energies by 0.20 eV on average, or 0.05% (RPBE by 0.26 eV and PBEsol by 0.27 eV), and by 0.7 at most. In a change of those from one species or surface to another it missed by 0.29 eV, or 23% of the changes' mean size. That met our own marks. It had no case like this one, with such a species on this sort of substrate, so these values' errors may be larger. The scale of Ti is set in a metallic crystal, and carries over to other materials less well. On such scales r²SCAN's binding energies of gases were off from measurements by -0.1 to +0.1 eV for Sn, -1.2 to -0.3 eV for Ti, -1.1 to -0.3 eV for Cr, +0.3 to +0.4 eV for Fe and +0.2 to +0.9 eV for Co (at most 0.3%), and no other element was tested. A distance between such a line and another element's has that error too, and shifts between like compounds should be surer. On the molecules by which we chose the PAW files, r²SCAN's shifts differed on average from those of all-electron PySCF, whose whole core relaxes, by 0.03 eV for O (2%; 8 molecules; 0.05 eV in the final-state part alone), 0.09 eV for Ti (3%; 3 molecules; 0.10 eV in the final-state part alone) and 0.18 eV for Si (7%; 6 molecules; 0.11 eV in the final-state part alone). In tests on Al, Cu or Ru, a line moved by 0.02 eV on average and 0.07 at most with the holes twice as far apart, at the same coverage (6 holes, in PBEsol); by 0.01 eV on average and 0.02 at most with a finer k-mesh (6 holes, in PBEsol); by 0.04 eV on average and 0.14 at most with a cutoff of 600 eV and exact projectors (6 holes, in r²SCAN). At the top of a tall species the holes' distance moved one by 0.11 eV. No thicker slab of a metal was tested. No shift of a surface species from a free molecule was checked against measurements, and such a one also has the error of the face's vacuum level. The lines are for this coverage, and include the field of the species in the other cells. In three PBEsol tests outside metals, a quarter of the coverage moved a line by 0.14 to 0.37 eV, or 14 to 27% of the species' change to the vacuum level. A line also depends on its structure: bonds 0.02 Å shorter moved one molecule's Hf 4f by 0.22 eV.", "substrate": {"about": "Its own lines are of a hole in a supercell of 108 atoms of the bulk crystal, at the slab's calculated lattice. The scales' crystals have lattices of their own, so even a pure metal's line can differ a little from the one that sets its scale.", "binding_energy_eV": {"Ti 2p3/2": {"r²SCAN": 453.35, "RPBE": 453.39, "PBEsol": 453.36}, "Si 2p3/2": {"r²SCAN": 98.97, "RPBE": 99.08, "PBEsol": 99.16}}, "clean_face's_work_function_eV": {"r²SCAN": 3.76, "RPBE": 3.66, "PBEsol": 3.84}, "work_function_with_the_species_in_r²SCAN_eV": 4.05}, "lines": [{"line": "O 1s", "atom": "O1", "which_is": "O in O2, bonded to O, and to Ti of the surface", "atoms_like_it_with_itself": 1, "bond_lengths_ang": {"O": [1.45], "surface Ti": [1.89]}, "height_over_the_clean_face's_outermost_heavy_atom_ang": 1.6, "binding_energy_eV": {"r²SCAN": 531.17, "RPBE": 531.14, "PBEsol": 531.31}, "shifts": [{"from": "free H2O's O bonded to 2 H", "eV": {"r²SCAN": -4.96, "RPBE": -5.1, "PBEsol": -4.74}, "initial-state_part_in_r²SCAN_eV": 0.89, "final-state_part_in_r²SCAN_eV": -5.85}], "in_r²SCAN": {"bader_charge_without_and_with_the_hole_e": [-0.6, -0.42], "species'_gain_of_bader_electrons_with_the_hole": 0.76, "correction_for_the_hole's_images_already_included_eV": 0.0}}, {"line": "O 1s", "atom": "O2", "which_is": "O in O2, bonded to O, and to Si of the surface", "atoms_like_it_with_itself": 1, "bond_lengths_ang": {"O": [1.45], "surface Si": [1.73]}, "height_over_the_clean_face's_outermost_heavy_atom_ang": 1.7, "binding_energy_eV": {"r²SCAN": 531.47, "RPBE": 531.41, "PBEsol": 531.55}, "shifts": [{"from": "free H2O's O bonded to 2 H", "eV": {"r²SCAN": -4.67, "RPBE": -4.83, "PBEsol": -4.5}, "initial-state_part_in_r²SCAN_eV": 1.11, "final-state_part_in_r²SCAN_eV": -5.78}], "in_r²SCAN": {"bader_charge_without_and_with_the_hole_e": [-0.8, -0.57], "species'_gain_of_bader_electrons_with_the_hole": 0.75, "correction_for_the_hole's_images_already_included_eV": 0.0}}, {"line": "Ti 2p3/2", "atom": "Ti3", "which_is": "surface Ti bonded to 8 Si, and to O of the species", "atoms_like_it_with_itself": 1, "bond_lengths_ang": {"Si": "2.62 to 2.95", "species O": [1.89]}, "height_over_the_clean_face's_outermost_heavy_atom_ang": 0.1, "binding_energy_eV": {"r²SCAN": 454.19, "RPBE": 454.16, "PBEsol": 454.13}, "shifts": [{"from": "the substrate's own line", "eV": {"r²SCAN": 0.84, "RPBE": 0.77, "PBEsol": 0.77}, "initial-state_part_in_r²SCAN_eV": 1.1, "final-state_part_in_r²SCAN_eV": -0.26}], "in_r²SCAN": {"bader_charge_without_and_with_the_hole_e": [1.42, 1.02], "correction_for_the_hole's_images_already_included_eV": 0.0}}, {"line": "Si 2p3/2", "atom": "Si4", "which_is": "surface Si bonded to 2 Si and 4 Ti, and to O of the species", "atoms_like_it_with_itself": 1, "bond_lengths_ang": {"Si": [2.54, 2.56], "Ti": [2.6, 2.62, 2.84, 2.88], "species O": [1.73]}, "height_over_the_clean_face's_outermost_heavy_atom_ang": 0.0, "binding_energy_eV": {"r²SCAN": 99.79, "RPBE": 99.84, "PBEsol": 99.91}, "shifts": [{"from": "the substrate's own line", "eV": {"r²SCAN": 0.81, "RPBE": 0.76, "PBEsol": 0.75}, "initial-state_part_in_r²SCAN_eV": 0.73, "final-state_part_in_r²SCAN_eV": 0.08}], "in_r²SCAN": {"bader_charge_without_and_with_the_hole_e": [0.32, -0.22], "correction_for_the_hole's_images_already_included_eV": 0.0}}], "agreement_of_the_functionals": {"shifts_whose_sign_they_agree_on": 4, "shifts_whose_sign_they_disagree_on": 0, "their_mean_span": "0.20 eV, or 7% of the shifts' mean size"}, "clean_face's_top_atoms'_binding_energies_in_r²SCAN_eV": ["Si bonded to 2 Si and 4 Ti, 0.1 Å deep: 99.04", "Ti bonded to 8 Si, 0.1 Å deep: 453.74", "Ti bonded to 10 Si, 2.2 Å deep: 453.35", "Ti bonded to 10 Si, 2.1 Å deep: 453.68", "Si bonded to 2 Si and 5 Ti, 2.2 Å deep: 99.11"], "structure": {"about": "In Å, with z along the outward normal. The atoms with lines are numbered, and the rest of the species and the slab's nearest atoms follow.", "cell_ang": [[12.547, 0.0, 0.0], [-1.763, 12.492, 0.0], [0.0, 0.0, 19.0]], "atoms": ["O1 0.00 0.00 0.00", "O2 -0.97 -1.07 0.02", "Ti3 0.86 0.56 -1.59", "Si4 -0.91 -1.66 -1.61", "Si -2.77 -3.39 -1.70", "Si -0.49 -2.81 -3.86", "Ti -0.06 -4.12 -1.74", "Ti -1.37 -0.20 -3.74", "Si 1.38 -0.76 -3.79", "Si 0.42 1.89 -3.83", "Si 0.00 3.07 -1.73", "Si 1.71 -2.13 -1.69", "Si 3.59 -0.16 -1.73", "Si 2.55 2.84 -1.74", "Ti -3.69 -0.92 -1.76", "Si -2.00 1.27 -1.79", "Si -3.15 -2.28 -3.84", "Ti 3.13 1.37 -3.79"]}, "run_times": ["the ground state of a slab in VASP, in PBEsol and then RPBE and then r²SCAN (98 atoms): 2,290 s on 16 vCPUs (AMD EPYC).", "a core hole of a slab in VASP, in PBEsol and then RPBE and then r²SCAN, 4 runs (98 atoms): 2,102 to 3,814 s each on 16 vCPUs (AMD EPYC)."]}